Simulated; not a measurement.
{"formula": "BaSi4O9", "space_group": "P-6c2", "property": "barrier to an ion's migration", "of": {"ion": "Ba", "charge": 2, "mechanism": "interstitial", "path": "the easiest"}, "method": {"name": "r²SCAN in a supercell, on paths from nudged elastic bands in the learned potential PET-MAD", "program": "The DFT code, with UPET 0.3.1 and ASE 3.30 for the paths", "known_error": "For insulators' own interstitials we have compared only four barriers with measurements, and plain r²SCAN was 0.2 to 0.4 eV too low for F in three fluorites, and 0.06 for Ag in AgBr; the highest of those barriers is about 1.0 eV."}, "notes": ["The barrier is the least energy, above the lowest form of one isolated interstitial, at which the hops that were found join into an endless path. The energy to make the interstitial, its binding to other defects, and zero-point motion are left out.", "The supercell has 84 atoms and repeats every 9.4 Å, with the crystal's lattice held. The interstitial is made by adding Ba²⁺, against a uniform background charge, so no polaron goes with it.", "The potential's own values, the hops' lengths and the size corrections come from structures that the learned potential PET-MAD relaxed and DFT didn't. The potential was trained on r²SCAN, and has no notion of charge.", "Each energy has its own size correction, for the strain between the defect and its periodic copies, which the potential finds in a cell of 252 atoms. By a sum over point charges, the charge's interaction with its copies makes the barrier too high by about 0.4 eV divided by the static permittivity, which wasn't calculated.", "Fixed settings of the search for hops, unless a run says otherwise: BFGS relaxes the defect's forms to 0.015 eV/Å or for 150 steps, whichever comes first. A band starts with 5 to 9 images between its ends, and has springs of 1 eV/Å² and the improved tangent. FIRE moves it to 0.3 eV/Å or for 25 steps, and then, with its top image climbing and looser limits for the others, to 0.04 eV/Å or for 80 steps. A band that passes a resting place is split there. A top image that hasn't settled is then moved on its own, by BFGS. A hop is given up if its ends relax to other places, if over 0.12 eV/Å is left on its top image, or if an atom jumps over 2.2 Å between images. In a larger cell BFGS relaxes each form and saddle to 0.01 eV/Å or for 110 steps, with a saddle kept from moving along its band. Any band still running 120 minutes into the search is stopped, and so is any relaxation at 180 minutes.", "Fixed settings of DFT's correction of a hop: it takes up to 10 quasi-Newton steps, which start from the potential's force constants and move no atom over 0.2 Å. They end once the next is predicted to change the energy by under 0.02 eV, or 0.06 after the last that is allowed, and that change is added. A saddle whose first forces reach 0.15 eV/Å (rms) is also tested by a step off it, if any step is left.", "The remaining notes are on the crystal's structure and ground state.", "The gap in r²SCAN is typically 20 to 30% too narrow, by our tests."], "caution": "Some of these results are doubtful; see the notes after them.", "structure": {"cell": {"a": 6.511, "c": 9.376}, "sites": [["Ba", "2a", 0, 0, 0], ["Si", "2c", "1/3", "2/3", 0], ["Si", "6k", 0.4544, 0.0328, 0.25], ["O", "6k", 0.4024, 0.2567, 0.25], ["O", "12l", 0.1102, 0.4395, 0.107]], "relaxed_in": "r²SCAN", "starting_structure": "a calculated one from the Materials Project"}, "values": {"barrier_eV": 3.73, "path_crosses_the_crystal": "in the ab plane", "hops_calculated_in_DFT": [{"between": "two like interstitial sites", "atoms_move_by_Å": [3.76, 3.76], "saddle_above_the_lowest_form_eV": 3.73}], "neighbours_of_the_ion_that_moves_farthest": {"at_the_limiting_saddle": "6 O at 2.40 to 2.70 Å and 6 Si at 3.06 to 3.54 Å", "nearest_other_atom_there": "Ba at 3.08 Å", "nearest_O_there_had_they_not_moved": "1.82 to 2.94 Å", "nearest_O_when_it_is_on_its_lattice_site": "6 at 2.77 Å"}, "size_correction_in_the_barrier_eV": 0.19, "by_the_learned_potential_alone": {"barrier_eV": 3.67, "energies_along_the_limiting_hop_without_size_correction_eV": [0.0, 0.57, 2.05, 3.11, 3.49, 3.18, 2.18, 0.61, 0.0], "limiting_hop_bows_by_Å": 0.2}}, "ground_state": {"method": "r²SCAN", "program": "dft", "energy_above_hull_meV_per_atom": 9, "magnetic_order": "none"}, "notes_on_the_results": {"notes": ["As the potential relaxes it, without DFT, the interstitial is at (0.67, 0.33, 0.00), with 12 O at 2.70 to 2.93 Å and 6 Si at 3.07 Å.", "On the potential's interstitial and saddle, r²SCAN found forces of 0.12 eV/Å (rms). Relaxing them in r²SCAN moved atoms by up to 0.04 Å. That took 1 step for the interstitial and 1 step for the saddle.", "No barrier is given for all three directions, since the search in the learned potential found no path in all three directions among the hops of up to 6.3 Å that it screened. It dropped 1 of those, for lying over about 5 eV halfway or for sliding to another resting place. Longer hops, and paths by way of any but the lowest few resting places, weren't tried.", "The potential's own barrier is rough, as any over 3 eV is, since a potential learns few cells that are so squeezed.", "In the supercell the potential has 3.49 eV for the saddle that limits its own easiest path, and on the same structures, with no atom moved, a second potential, PET-OMat, has 3.38 eV.", "The search follows a limited number of forms and hops, and can miss a lower path. Of 2 candidate hops, 1 was followed to a saddle."]}, "run_times": {"this_property": ["The learned potential PET-MAD, relaxations and nudged elastic bands for an interstitial's hops (85 atoms, at least 1 path, minima and saddles relaxed again with 253 atoms): 7.5 min on 16 vCPUs (Intel Xeon).", "The learned potential PET-MAD, finite-difference Hessian to precondition DFT's steps, 2 runs (85 atoms): 1.9 to 2.0 min each on 4 vCPUs (Intel Xeon).", "r²SCAN single point, 4 runs (85 atoms, 1 k-point, charged cell): 18 to 23 s each on 4 vCPUs (AMD EPYC), summing to 85 s.", "Together these used 2.3 vCPU-hours."]}}